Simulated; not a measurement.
{"formula": "MgNiSi2", "space_group": "P2_1/m", "property": "plasma frequency and Fermi velocity", "method": {"name": "r²SCAN", "program": "The DFT code and BoltzTraP2 26.3.1", "known_error": "In our tests on 28 metals, its plasma frequencies missed the measured ones by 13% in the median and were mostly too high, most of all in the magnets Fe and FeSn, at 1.7 and 2.6 times the measured."}, "notes": ["BoltzTraP2 interpolated the bands from 501 irreducible k-points. The sums over the Fermi surface are at 300 K, without spin–orbit coupling. The plasma frequency is Drude's, unscreened. All electrons are taken to have one mean free path λ, which isn't calculated. Correlations that make electrons heavier are left out."], "structure": {"cell": {"a": 3.695, "b": 3.645, "c": 8.851, "beta": 98.38}, "sites": [["Mg", "2e", 0.1423, 0.25, 0.2223], ["Ni", "2e", 0.3086, 0.25, 0.6645], ["Si", "2e", 0.4212, 0.25, 0.9217], ["Si", "2e", 0.7498, 0.25, 0.4999]], "relaxed_in": "r²SCAN", "starting_structure": "a calculated one from the Alexandria database"}, "values": {"plasma_frequency_eV": 5.32, "rms_fermi_velocity_1e5_m_per_s": 7.52, "resistivity_times_mean_free_path_1e-16_ohm_m2": 13.8, "lowest_plasma_frequency_eV": 2.97, "highest_plasma_frequency_eV": 6.17, "resistivity_times_mean_free_path_along_best_axis_1e-16_ohm_m2": 10.4, "resistivity_times_mean_free_path_along_worst_axis_1e-16_ohm_m2": 38.4}, "ground_state": {"method": "r²SCAN", "program": "dft", "energy_above_hull_meV_per_atom": 35, "magnetic_order": "none"}, "notes_on_the_results": {"notes": ["The plasma frequency is 2.97 eV at 3° from the normal to the ab plane and 6.17 across that direction, with a root mean square of 5.32. On their own k-mesh, these sums have 0.28 states per eV and atom at the Fermi level.", "The resistivity times λ is 10.4 × 10⁻¹⁶ Ω m² at 3° from a, 10.5 along b and 38.4 at 3° from the normal to the ab plane, with a harmonic mean of 13.8."]}, "run_times": {"this_property": ["r²SCAN single point with band energies, 3 runs (8 atoms, 396 k-points): from 8 s (bands at 187 k-points) to 19 s (bands at 320 k-points) on 16 vCPUs, summing to 37 s.", "BoltzTraP2, band interpolation and Boltzmann transport, 2 runs (8 atoms, 5 bands): 8 s (501 irreducible k-points) and 10 s (187 irreducible k-points) on 4 vCPUs (AMD EPYC).", "Together these used 11 vCPU-minutes."]}}